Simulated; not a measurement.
{"formula": "Ag2CuP2O7", "space_group": "C2/c", "property": "orbital make-up of the electronic states", "method": {"name": "r²SCAN+U (U = 3 eV on Cu), with Löwdin's projections of the states", "program": "our DFT code", "known_error": "In our tests on eleven compounds of Cr to Ni, VASP's U, which acts on other orbitals than our DFT code's, gave the d states 1 to 9 points more of the valence edge, in one made the lowest empty state another band's, and moved the d states' centre up by up to 0.4 eV and the anion's p down by up to 0.6 in the five where those were compared, while another choice of orbitals often changes a share by 10 to 60% of itself."}, "notes": ["Our DFT code projects the states on free atoms' orbitals, made orthogonal by Löwdin's method, and our own script averages over energy, so counts and shares are approximate.", "A shell's centre is the mean energy of the middle 80% of its filled states, over all its element's atoms, and its marks are the means around their 10% and 90% points. Its count includes its share of the bonds, so a formally empty shell has one too.", "What a shell has below the lowest energy that is counted, as in the 2s bands of N, O and F, is left out, so its count can be short.", "Energies are from the valence-band top, and states are counted down to −12 eV. A shell may have gaps between its marks, so its centre is a mean and needn't be a level. Weight in a distant band can pull a mark far out, and the centre too.", "The U lowers the filled states of the shell that it acts on and raises the empty ones, so these figures depend on its size.", "The shares of the highest filled and the lowest empty state are means over any states that are degenerate with them. Those within 0.3 eV can differ, since a flatter band nearby can outweigh that state.", "The rest of the states lies in shells that aren't named, such as most elements' outer s, or in no orbital, as between the atoms. Most metals' empty p shells aren't projected on, so their neighbours' counts and shares take in part of that weight.", "The remaining notes are on the crystal's structure and ground state.", "In our tests on ten oxides and oxychlorides of divalent Cu, the gap in r²SCAN with a U missed measured ones by 0.4 eV on average, and was from 1.0 too narrow to 0.4 too wide.", "r²SCAN+U can choose the wrong magnetic order, or give one to a crystal that really has none.", "Where Cu is beyond divalent, the gap and the moments can be false: r²SCAN with a U gave both to LaCuO₃, whose films are paramagnetic metals (Wang et al., arXiv:2504.07369, 2025)."], "caution": "The crystal's structure or ground state is in some doubt; see the notes after the results.", "values": {"filled_shells": {"Ag 4d": {"electrons_per_atom": 9.9, "centre_eV": -1.57, "lower_mark_eV": -3.4, "upper_mark_eV": -0.5}, "Cu 3d": {"electrons_per_atom": 9.2, "centre_eV": -4.2, "lower_mark_eV": -6.5, "upper_mark_eV": -2.6}, "P 3p": {"electrons_per_atom": 1.1, "centre_eV": -6.47, "lower_mark_eV": -9.5, "upper_mark_eV": -3.1}, "O 2p": {"electrons_per_atom": 5.1, "centre_eV": -4.26, "lower_mark_eV": -7.9, "upper_mark_eV": -1.5}}, "shares_within_0.3_eV_of_the_valence_band_top_percent": {"Ag 4d": 63, "O 2p": 31, "Cu 3d": 2, "P 3p": 1, "the rest": 3}, "shares_within_0.3_eV_of_the_conduction_band_bottom_percent": {"Cu 3d": 66, "O 2p": 24, "Ag 4d": 1, "P 3p": 1, "the rest": 7}, "shares_of_the_highest_filled_state_percent": {"Ag 4d": 57, "O 2p": 38, "Cu 3d": 2, "P 3p": 1, "the rest": 2}, "shares_of_the_lowest_empty_state_percent": {"Cu 3d": 68, "O 2p": 23, "P 3p": 1, "Ag 4d": 1, "the rest": 7}}, "structure": {"cell": {"a": 16.059, "b": 5.428, "c": 8.526, "beta": 119.72}, "sites": [["Ag", "8f", 0.2356, 0.1609, 0.2857], ["Cu", "4a", 0, 0, 0], ["P", "8f", 0.1009, 0.3427, 0.8458], ["O", "4e", 0, 0.5091, 0.25], ["O", "8f", 0.1007, 0.1883, -0.0037], ["O", "8f", 0.1016, 0.1826, 0.6982], ["O", "8f", 0.1802, 0.4703, 0.4191]], "relaxed_in": "r²SCAN+U (U = 3 eV on Cu)", "starting_structure": "a calculated one from the Materials Project"}, "ground_state": {"method": "r²SCAN+U", "program": "our DFT code", "energy_above_hull_meV_per_atom": 0, "magnetic_order": "antiferromagnetic"}, "notes_on_the_results": {"notes": ["The remaining notes are on the crystal's structure and ground state.", "The electrons with a U may settle in several states, and this is the lowest that a search found in this cell."]}, "run_times": {"this_property": ["Our DFT code, r²SCAN+U single point with density of states (24 atoms, 100 k-points, 968-point k-mesh for the density of states, spin-polarised): 3.5 min on 16 vCPUs (AMD EPYC)."]}}